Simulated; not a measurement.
{"formula": "Rb2CaThO4", "space_group": "P2/m", "property": "relaxed structure and formation energy", "method": {"name": "r²SCAN", "program": "our DFT code", "known_error": "On oxides and halides in our tests, it missed measured formation enthalpies by 0.07 eV per atom and volumes by 1% on average. Its competing phases and elements may have used any of our builds. Put on one zero, their energies agreed within 0.13 meV per atom in nine of ten, but about one magnetic run in fifty ended in another state."}, "notes": ["A learned potential took the relaxation's first steps, and DFT finished it. No distortion of lower symmetry was looked for, except any that an order of spins or orbitals brings, so the crystal may be unstable against one.", "The values with spin–orbit coupling rest on a further run, with no atom moved. All the others leave it out. In our tests on ThN and ThTe, the coupling raised the formation energy by 0.01 eV per atom in our DFT code, but by 0.06 and 0.03 in VASP.", "The hull is built from a list of measured and predicted phases of these elements, in the same method. Most of those were relaxed by a learned potential and then loosely by DFT, which in a few left the potential's cell as it was.", "In our tests the cohesive energies of Th to Cm missed by up to 1 eV per atom.", "A label such as Rb1 counts that element's sites, in the structure's order.", "The formation energy is relative to bcc Rb, fcc Ca, fcc Th and O₂ molecules.", "Our list of phases has no other structure of this formula, so none was compared.", "Thorium has no stable isotope, so this crystal is radioactive.", "The gap in r²SCAN is typically 20 to 30% too narrow, by our tests.", "With spin–orbit coupling a gap in r²SCAN is usually too narrow, so it needn't be nearer the real one than the gap without."], "values": {"formation_energy_eV_per_atom": -2.843, "energy_above_hull_meV_per_atom": 22, "cohesive_energy_eV_per_atom": 5.45, "band_gap_eV": 3.65, "gap_is_direct": false, "least_direct_gap_eV": 3.74, "density_g_per_cm3": 5.71, "volume_Å3_per_atom": 18.44, "magnetic_order": "none", "formation_energy_with_spin_orbit_eV_per_atom": -2.844, "band_gap_with_spin_orbit_eV": 3.52, "least_direct_gap_with_spin_orbit_eV": 3.64, "dimensions_of_bonding": 3, "is_polar": false, "nearest_neighbours_Å": {"Th–O": 2.28, "Ca–O": 2.43, "Rb–O": 2.88}, "neighbours": {"Rb1": "6 O (4 at 2.98 and 2 at 3.01 Å) [RbO₆ octahedron, angles 76 to 104°]", "Rb2": "6 O (2 at 2.88 and 4 at 2.94 Å)", "Ca": "6 O (2 at 2.43 and 4 at 2.44 Å) [CaO₆ octahedron, angles 80 to 100°]", "Th": "6 O (2 at 2.28 and 4 at 2.38 Å) [ThO₆ octahedron, angles 80 to 100°]", "O1": "1 Th at 2.28 Å, 2 Ca at 2.44 Å and 3 Rb (2 at 2.94 and 1 at 3.01 Å)", "O2": "2 Th at 2.38 Å, 1 Ca at 2.43 Å and 3 Rb (1 at 2.88 and 2 at 2.98 Å)"}, "shortest_distances_of_other_pairs_Å": {"Rb–Rb": 3.59, "Ca–Th": 3.59, "Ca–Ca": 3.66, "Th–Th": 3.66, "Rb–Ca": 3.85, "Rb–Th": 3.85}, "lowest_mixture_of_other_formulas": [{"formula": "Rb2ThO3", "space_group": "C2/m", "share_of_atoms": 0.75, "formation_energy_eV_per_atom": -2.747, "structure_is_by_analogy": true}, {"formula": "CaO", "space_group": "Fm-3m", "share_of_atoms": 0.25, "formation_energy_eV_per_atom": -3.219, "structure_is_from": "the Materials Project"}], "energy_above_that_mixture_meV_per_atom": 22}, "structure": {"cell": {"a": 6.174, "b": 3.662, "c": 6.846, "beta": 107.6}, "sites": [["Rb", "1a", 0, 0, 0], ["Rb", "1e", 0.5, 0.5, 0], ["Ca", "1f", 0, 0.5, 0.5], ["Th", "1g", 0.5, 0, 0.5], ["O", "2m", 0.2422, 0, 0.6782], ["O", "2n", 0.2836, 0.5, 0.3184]], "relaxed_in": "r²SCAN", "before_relaxation": {"source": "a calculated one from the Alexandria database", "space_group": "P2/m", "cell": {"a": 6.235, "b": 3.689, "c": 6.901, "beta": 107.55}, "sites": [["Rb", "1a", 0, 0, 0], ["Rb", "1e", 0.5, 0.5, 0], ["Ca", "1f", 0, 0.5, 0.5], ["Th", "1g", 0.5, 0, 0.5], ["O", "2m", 0.2435, 0, 0.6774], ["O", "2n", 0.2855, 0.5, 0.3195]]}}, "notes_on_the_results": {"notes": ["Through its 6 O, Ca shares edges with 2 Ca and 4 Th. Through its 6 O, Th shares edges with 4 Ca and 2 Th. That count leaves out Rb.", "No moments survive from a start with parallel spins.", "The band gap is indirect, from the zone-boundary point k = (0.5, 0.5, −0.5) to Γ. The least direct gap lies at Γ. Here k is in the reciprocal axes of the conventional cell."]}, "run_times": {"relaxation_and_ground_state": ["The learned potential PET-MAD, first guess at the structure, which DFT may not use (8 atoms): 12 s on 4 vCPUs (AMD EPYC).", "Our DFT code, r²SCAN single point, 3 runs (8 atoms): from 8 s (48 k-points) to 21 s (240 k-points) on 4 vCPUs (Intel Xeon), summing to 44 s.", "Our DFT code, r²SCAN relaxation (8 atoms, 60 k-points, 6 steps): 22 s on 4 vCPUs (Intel Xeon).", "Our DFT code, r²SCAN single point with band energies, 3 runs (8 atoms, 60 k-points): from 10 s (bands at 9 k-points) to 18 s (bands at 137 k-points) on 4 vCPUs (Intel Xeon), summing to 41 s.", "Our DFT code, r²SCAN+SOC single point with band energies (8 atoms, 48 k-points, bands at 12 k-points): 24 s on 4 vCPUs (Intel Xeon).", "Our DFT code, r²SCAN+SOC single point with band energies (8 atoms, 48 k-points, with a search for the band edges over many further k-points): 7 s on 16 vCPUs (AMD EPYC).", "Together these used 11 vCPU-minutes."]}}